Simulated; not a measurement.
{"formula": "Bi3AsS6", "space_group": "Cmc2_1", "property": "surface energy and band edges", "of": {"face": "(1 3 0)", "termination": "2 S, with Bi at 0.25 Å beneath it as cut"}, "method": {"name": "r²SCAN+rVV10 on a slab, with HSE06 for the band edges that are marked so", "program": "dft", "known_error": "In our tests on ten faces, ionisation energies were on average 0.4 eV off in HSE06 and 0.8 in r²SCAN, and up to 1.1 and 1.7 too low (MgO), and seven faces' affinities 0.3 and 0.4 eV off on average, and up to 0.9 and 1.2; the surface energy is untested."}, "notes": ["The slab is bare and stoichiometric. A learned potential (PET-OMat) chose its cut and starting positions, from which r²SCAN+rVV10 relaxed it, with its middle held. A reconstruction may have been missed.", "The remaining notes are on the crystal's structure and ground state.", "Without spin–orbit coupling, the gap in r²SCAN+rVV10 of a compound of Pb, Bi or Po can be far wider than the real one, as it is in PbTe and Bi₂Te₃.", "With spin–orbit coupling a gap in r²SCAN+rVV10 is usually too narrow, so it needn't be nearer the real one than the gap without."], "caution": "Some of these results are doubtful; see the notes after them.", "structure": {"cell": {"a": 10.864, "b": 13.618, "c": 6.904}, "sites": [["Bi", "4a", 0, 0.1069, 0], ["Bi", "8b", 0.192, 0.3888, 0.025], ["As", "4a", 0, 0.3324, 0.5966], ["S", "4a", 0, 0.2688, 0.2079], ["S", "4a", 0, 0.4721, 0.8176], ["S", "8b", 0.1556, 0.2451, 0.7356], ["S", "8b", 0.169, 0.0266, 0.2393]], "relaxed_in": "r²SCAN+rVV10", "starting_structure": "a calculated one from the Alexandria database", "slab": {"atoms": 100, "thickness_A": 20.9, "surface_cell": {"a": 6.9, "b": 17.66, "gamma": 90.0}}}, "values": {"surface_energy_J_per_m2": 0.29, "ionisation_energy_eV": 5.47, "electron_affinity_eV": 3.89, "ionisation_energy_hse06_eV": 5.67, "electron_affinity_hse06_eV": 3.73, "gap_at_face_eV": 1.58, "tensile_surface_stress_averaged_over_directions_N_per_m": -0.3, "outer_atoms_move_out_from_slab_middle_A": {"S": -0.41}}, "ground_state": {"method": "r²SCAN+rVV10", "program": "dft", "energy_above_hull_meV_per_atom": 89, "magnetic_order": "none"}, "notes_on_the_results": {"notes": ["Relaxing moves Bi atoms by up to 1.5 Å, so the values are of a face that has rearranged, and may no longer end as it was cut.", "The cut breaks 6.6 Bi–S (2.63 to 2.86 Å) bonds per nm², besides 3.3 Bi–S (3.12 Å) contacts, for the two new faces together.", "The values leave out spin–orbit coupling, which takes the crystal's gap from 1.58 to 1.10 eV, and can move both band edges."]}, "run_times": {"this_property": ["The learned potential PET-OMat, first guess at the structure, which DFT may not use (20 atoms): 11 s on 4 vCPUs (Intel Xeon).", "The learned potential PET-OMat, screening and relaxations of candidate slabs, 3 runs (at most 128 atoms): from 2.2 min (1 face) to 10 min (13 faces) on 16 vCPUs (AMD EPYC), summing to 15 min.", "r²SCAN+rVV10 relaxation in a fixed cell, 8 runs (cell with vacuum): from 28 s (40 atoms, 6 k-points, 7 steps) to 76 s (100 atoms, 3 k-points, 8 steps) on 16 vCPUs, summing to 5.8 min.", "r²SCAN+rVV10 single point, 10 runs (cell with vacuum): from 16 s (40 atoms, 4 k-points) to 46 s (100 atoms, 6 k-points) on 16 vCPUs, summing to 4.2 min.", "r²SCAN+rVV10 single point, 3 runs (20 atoms): from 24 s (3×3×3 k-mesh) to 31 s (30 k-points) on 4 vCPUs (Intel Xeon), summing to 86 s.", "r²SCAN+rVV10 single point with band energies, 3 runs (cell with vacuum): from 40 s (60 atoms, 9 k-points, bands at 16 k-points) to 4.4 min (100 atoms, 6 k-points, bands at 14 k-points) on 16 vCPUs, summing to 5.9 min.", "r²SCAN+rVV10 single point with band energies, 2 runs (20 atoms, bands at 1 k-point): 22 s (3×3×3 k-mesh) and 28 s (36 k-points) on 4 vCPUs (Intel Xeon).", "HSE06 single point with band energies (20 atoms, 36 k-points, bands at 4 k-points): 51 s on 32 vCPUs (Intel Xeon).", "HSE06 single point, 2 runs (cell with vacuum): 80 s (40 atoms, 4 k-points) and 2.9 min (60 atoms, 2 k-points) on 16 vCPUs (Intel Xeon).", "Together these used 9.9 vCPU-hours.", "These runs were for 5 cuts of its faces together."]}}